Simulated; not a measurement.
{"formula": "Ce(SO4)2·4H2O", "space_group": "Fddd", "property": "spin–orbit splittings at the band edges", "method": {"name": "r²SCAN with spin–orbit coupling", "program": "dft", "known_error": "In our tests on 11 semiconductors with no atom heavier than tellurium, r²SCAN's split-off energies were typically 5% under the measured ones (in Carrier and Wei, arXiv:cond-mat/0403409), while its gaps are usually too narrow, and its spin splittings have had only one test against measurement (Sakano et al., arXiv:1205.3005)."}, "notes": ["The bands, and so the gap, were made self-consistent with spin–orbit coupling, with no atom moved.", "The crystal has an inversion, which with time reversal keeps every level twofold, so no band's spins are split.", "Coordinates of k are in the reciprocal axes of the conventional cell.", "The remaining notes are on the crystal's structure and ground state.", "The gap in r²SCAN+rVV10 is typically 20 to 30% too narrow, by our tests."], "caution": "The crystal's structure or ground state is in some doubt; see the notes after the results.", "structure": {"origin_choice": 2, "cell": {"a": 5.504, "b": 12.199, "c": 26.688}, "sites": [["Ce", "8a", 0.125, 0.125, 0.125], ["H", "32h", 0.0535, 0.0042, 0.3045], ["H", "32h", 0.1228, 0.3485, 0.9781], ["S", "16g", 0.125, 0.125, 0.4319], ["O", "32h", 0.0931, 0.3589, 0.7128], ["O", "32h", 0.0999, 0.0274, 0.8511], ["O", "32h", 0.1064, 0.3151, 0.3053]], "relaxed_in": "r²SCAN+rVV10", "starting_structure": "a calculated one from the Materials Project"}, "values": {"r²SCAN_gap_without_the_coupling_eV": 1.45, "r²SCAN_gap_with_the_coupling_eV": 1.33, "valence_top_at": "near k = (0, 0.79, 0)", "conduction_bottom_at": "near k = (0, 0.42, 1)", "valence_spin_splitting_meV": 0, "valence_spin_splitting_coefficient_α_eV_Å": 0, "conduction_spin_splitting_meV": 0, "conduction_spin_splitting_coefficient_α_eV_Å": 0}, "ground_state": {"method": "r²SCAN+rVV10", "program": "dft", "energy_above_hull_meV_per_atom": 0, "magnetic_order": "none"}, "notes_on_the_results": {"notes": ["Without the coupling, neither edge is a threefold level that lies clear of the other bands, so no split-off energy is given.", "The remaining notes are on the crystal's structure and ground state.", "One compound that might be among its lowest competing phases, Ce₂(SO₄)₃·4H₂O (space group P2_1/c, with 116 atoms in its primitive cell), went uncalculated, so the energy above the hull may be too low."]}, "run_times": {"this_property": ["r²SCAN single point (46 atoms, 20 k-points): 38 s on 4 vCPUs (AMD EPYC).", "r²SCAN single point (46 atoms, 80 k-points): 21 s on 16 vCPUs (AMD EPYC).", "r²SCAN single point with band energies, 3 runs (46 atoms, 20 k-points): from 13 s (bands at 7 k-points) to 19 s (bands at 42 k-points) on 16 vCPUs (AMD EPYC), summing to 46 s.", "r²SCAN+SOC single point with band energies (46 atoms, 20 k-points, with a search for the band edges over many further k-points): 9.9 min on 16 vCPUs (AMD EPYC).", "Together these used 3.0 vCPU-hours."]}}